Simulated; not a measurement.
{"formula": "NaPuW2O8", "space_group": "I-4", "property": "relaxed structure and formation energy", "method": {"name": "r²SCAN+U (U = 1 eV on Pu and 3 eV on W)", "program": "dft", "known_error": "On 18 oxides and halides of Np and Pu in our tests, each left out of the fit of its elements' energies, it missed measured formation enthalpies by 0.04 eV per atom on average, but, partly against estimated enthalpies, it put some halides 0.05 to 0.27 too low."}, "notes": ["A learned potential took the relaxation's first steps, and DFT finished it. No distortion of lower symmetry was looked for, except any that an order of spins or orbitals brings, so the crystal may be unstable against one.", "The values with spin–orbit coupling rest on a further run, with no atom moved and the spins started along c. All the others leave it out.", "The hull is built from a list of measured and predicted phases of these elements, in the same method. Most of those were relaxed by a learned potential and then loosely by DFT, which in a few left the potential's cell as it was.", "The energies of the metals with a U, and of O₂, F₂ and Cl₂, each have a shift that is fitted to measured formation enthalpies.", "The density takes Pu's mass number as 244.", "A label such as W1 counts that element's sites, in the structure's order.", "The formation energy is relative to bcc Na, Pu's fitted energy, W's fitted energy and O₂'s fitted energy.", "Our list of phases has no other structure of this formula, so none was compared.", "The moments on plutonium are the spins alone, without the orbital moment, which opposes the spin and is usually as large or larger. The real moments on plutonium, and their order, may be quite different, or they may vanish. With five 5f electrons plutonium's real moment is about 1 μB at most, and with six it is zero, so a larger spin here doesn't mean a larger real moment.", "Plutonium has no stable isotope, so this crystal is radioactive.", "The formation energy isn't corrected for spin–orbit coupling.", "In our tests on NpO₂ and PuO₂, the gap in r²SCAN+U was 0.9 to 1.4 eV too narrow (against the measured gaps in McCleskey et al., J. Appl. Phys. 113, 013515, 2013).", "With spin–orbit coupling a gap in r²SCAN+U is usually too narrow, so it needn't be nearer the real one than the gap without.", "r²SCAN+U can choose the wrong magnetic order, or give one to a crystal that really has none."], "caution": "Some of these results are doubtful; see the notes after them.", "structure": {"cell": {"a": 5.308, "c": 11.389}, "sites": [["Na", "2a", 0, 0, 0], ["Pu", "2c", 0, 0.5, 0.25], ["W", "2b", 0, 0, 0.5], ["W", "2d", 0, 0.5, 0.75], ["O", "8g", 0.1484, 0.2361, 0.4116], ["O", "8g", 0.1572, 0.7376, 0.8343]], "relaxed_in": "r²SCAN+U (U = 1 eV on Pu and 3 eV on W)", "before_relaxation": {"source": "a calculated one from the Open Quantum Materials Database", "space_group": "I-4", "cell": {"a": 5.276, "c": 11.332}, "sites": [["Na", "2a", 0, 0, 0], ["Pu", "2c", 0, 0.5, 0.25], ["W", "2b", 0, 0, 0.5], ["W", "2d", 0, 0.5, 0.75], ["O", "8g", 0.1549, 0.2383, 0.4111], ["O", "8g", 0.1595, 0.7406, 0.836]]}}, "values": {"formation_energy_eV_per_atom": -2.601, "energy_above_hull_meV_per_atom": 0, "band_gap_eV": 1.73, "gap_is_direct": true, "least_direct_gap_eV": 1.73, "density_g_per_cm3": 7.9, "volume_Å3_per_atom": 13.37, "magnetic_order": "ferromagnetic", "kind_of_order_is_decided_in_this_method": false, "net_moment_μB_per_formula_unit": 5.0, "band_gap_with_spin_orbit_eV": 1.54, "dimensions_of_bonding": 3, "is_polar": false, "nearest_neighbours_Å": {"W–O": 1.79, "Pu–O": 2.44, "Na–O": 2.49}, "neighbours": {"Na": "8 O (4 at 2.49 and 4 at 2.54 Å) [NaO₈ triangular dodecahedron]", "Pu": "8 O (4 at 2.44 and 4 at 2.48 Å) [PuO₈ triangular dodecahedron]", "W1": "4 O at 1.79 Å [WO₄ tetrahedron]", "W2": "4 O at 1.79 Å [WO₄ tetrahedron, angles 107 to 115°]", "O1": "1 W at 1.79 Å, 1 Pu at 2.44 Å and 1 Na at 2.54 Å", "O2": "1 W at 1.79 Å, 1 Pu at 2.48 Å and 1 Na at 2.49 Å"}, "shortest_distances_of_other_pairs_Å": {"Na–W": 3.75, "Pu–W": 3.75, "Na–Pu": 3.89, "W–W": 3.89}, "lowest_mixture_of_other_formulas": [{"formula": "NaW2O6", "space_group": "I4/mmm", "share_of_atoms": 0.75, "formation_energy_eV_per_atom": -2.223, "structure_is_from": "the Materials Project"}, {"formula": "PuO2", "space_group": "Fm-3m", "share_of_atoms": 0.25, "formation_energy_eV_per_atom": -3.613, "structure_is_from": "the Materials Project"}], "energy_above_that_mixture_meV_per_atom": -31}, "notes_on_the_results": {"notes": ["The lowest orders that were compared lie within 1 meV per magnetic atom of each other, so in this method the crystal would order only below about 10 K, if at all, unless other pairs of spins couple more strongly.", "Through its 8 O, Na shares edges with 4 Pu, and corners with 8 W. Through its 8 O, Pu shares edges with 4 Na, and corners with 8 W. Through its 4 O, each W shares corners with 4 Na and 4 Pu.", "The magnetic order is undecided, since the lowest states are too close to rank with confidence.", "The gap depends on the order: in r²SCAN+U and on the same k-points, another state, with opposed spins and no net moment, has a gap that is 0.06 eV wider.", "An order of the f orbitals strains the crystal by up to 0.3% and shifts atoms by up to 0.02 Å, which is averaged out in the structure that is given. Before that averaging, Pu has 8 O at 2.42 to 2.50 Å.", "Occupations of the f and d shells' natural orbitals, out of 1 for each spin, with U = 1 eV on Pu and 3 eV on W: Pu, majority 0.99 × 5, 0.06, 0.03 and minority 0.05, 0.03, 0.02 × 4, 0.01; W1, majority 0.38 × 3, 0.36 × 2 and minority 0.37 × 3, 0.35 × 2; W2, majority 0.38, 0.37 × 3, 0.36 and minority 0.38, 0.37 × 2, 0.36, 0.34. These 5f orbitals are found without spin–orbit coupling, which would mix them, so the real states are combinations of them.", "The electrons with a U may settle in several states, and this is the lowest that a search found in this cell. The orbitals with a U have less symmetry than the starting structure, and the atoms were free to follow.", "The band gap is direct, at the zone-boundary point k = (0.5, 0, 0.5). Both edges of the gap belong to the majority spin. The valence bands are as high at a point near k = (0.17, 0.38, 0.1), to within 0.01 eV. Here k is in the reciprocal axes of the conventional cell."]}, "run_times": {"relaxation_and_ground_state": ["The learned potential PET-OMat, first guess at the structure, which DFT may not use (12 atoms): 8 s on 4 vCPUs (AMD EPYC).", "r²SCAN+U single point, 12 runs (12 atoms, spin-polarised): from 36 s (36 k-points, light settings) to 6.9 min (72 k-points) on 4 vCPUs (Intel Xeon), summing to 21 min.", "r²SCAN+U single point, 7 runs (spin-polarised): from 11 s (12 atoms, 96 k-points, light settings) to 4.9 min (24 atoms, 144 k-points) on 16 vCPUs, summing to 8.0 min.", "r²SCAN+U search for the lowest filling of the orbitals, 3 runs (12 atoms, spin-polarised, light settings): from 63 s (3×3×3 k-mesh) to 5.7 min (16 k-points) on 4 vCPUs (Intel Xeon), summing to 8.8 min.", "r²SCAN+U relaxation, 5 runs (12 atoms, spin-polarised): from 81 s (75 k-points, 7 steps) to 5.7 min (72 k-points, 9 steps) on 16 vCPUs, summing to 18 min.", "r²SCAN+U single point with band energies, 2 runs (12 atoms, 288 k-points, spin-polarised): 49 s (bands at 203 k-points) and 1.9 min (bands at 40 k-points) on 16 vCPUs.", "r²SCAN+U single point with band energies (12 atoms, 36 k-points, bands at 22 k-points, spin-polarised): 79 s on 4 vCPUs (Intel Xeon).", "r²SCAN+U+SOC single point with band energies, 2 runs (12 atoms, 36 k-points): 4.4 min (bands at 22 k-points) and 13 min (with a search for the band edges over many further k-points) on 16 vCPUs (Intel Xeon).", "Together these used 15 vCPU-hours."]}}